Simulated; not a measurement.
{"reaction": "ZrF4(SMe2) → ZrF4 + Me2S", "what": "Loss of SMe2 from (dimethyl sulfide)tetrafluorozirconium as a neutral molecule, in the gas", "ligands": {"SMe2": "dimethyl sulfide"}, "about": "Each species is calculated as one uncharged molecule in vacuum, in its lowest form found, whatever its form in a real solid, liquid or vapour. Molecules are chosen to fill series, and some have never been made.", "series": ["Loss of SMe2 from MF4(SMe2) as a neutral molecule, in the gas", "Loss of L from ZrF4L as a neutral molecule, in the gas", "Loss of SMe2 from Zr(SMe2)Z4 as a neutral molecule, in the gas"], "method": {"program": "The DFT code, in Gaussian basis sets, with all electrons and scalar relativity (X2C).", "structures": "Shapes, conformers and spins were searched with the learned potential OrbMol-v2. The lowest few of each spin were then relaxed in PBE0-D3(BJ), which also gave the harmonic vibrations. That used x2c-TZVPPall on C and H, and the energies' basis on other atoms.", "energies": "Single points on those structures, each with a search for lower electronic states, in x2c-TZVPPall (quadruple zeta from K on) with added diffuse functions, and with no counterpoise correction. Open shells are unrestricted, and so is a singlet where that lowers it. Each species has the spin that is lowest in ωB97M-V, which is the main method. ωB97M(2) is a double hybrid.", "CCSD(T)": "On restricted Hartree–Fock orbitals, in x2c-TZVPPall, plus MP2's change on going to x2c-QZVPPall with added diffuse functions. Hf to Hg instead have cc-pwCVTZ-PP and cc-pwCVQZ-PP, with core potentials. The valence is correlated, with any shells just under it, and the rest is frozen. It isn't extrapolated to a complete basis.", "thermal_terms": "An ideal gas at 1 bar, of rigid rotors with PBE0-D3(BJ)'s unscaled harmonic vibrations. The entropy of modes under about 100 cm⁻¹ is damped by Grimme's formula. Only one conformer counts, so entropies and free energies of floppy molecules are rough. All the methods share these terms, and the spin–orbit shift.", "charges_and_bond_orders": "Intrinsic charges and spin populations come from the DFT code's own form of intrinsic atomic orbitals, and bond orders are Wiberg–Mayer indices in similar orbitals.", "spin_orbit_coupling": "Its shift is that of self-consistent two-component PBE0, in a triple-zeta basis with spin–orbit core potentials on heavy atoms. A light degenerate radical has its first-order lowering instead, and a free F, Cl or Br atom has its hydride's shift plus that lowering (an atom's from the DFT code's built-in PBE atom)."}, "check_against_measurements": "This reaction counts as unchecked, as the check had too few cases like it. On 25 measured binding enthalpies of neutral ligands (mostly CO on transition metals, and amines and ethers on group 13), ωB97M-V is off by a mean of 13 kJ/mol (12%), and misses the marks that were set beforehand.", "check_of_the_search": "Of 139 random reactions that were searched again, with 2.5 times the effort and other random starts, 0 of 263 species and 2 of 32 saddles came out over 4 kJ/mol lower. The largest fall in a barrier was 41 kJ/mol (13%). The reaction enthalpies moved by a mean of 0.1 kJ/mol (0.04%). That leaves out 1 whose repeat hadn't ended.", "products_less_reactants": {"enthalpy_at_298_K_kJ_per_mol": {"ωB97M-V": 68.9, "PBE0-D3(BJ)": 67.9, "r²SCAN-D4": 70.0, "ωB97M(2)": 70.4, "CCSD(T)": 70.6}, "agreement": "The 5 values agree on its sign. They span 3 kJ/mol, or 4% of ωB97M-V's.", "its_parts_kJ_per_mol": {"ωB97M-V electronic energy": 74.9, "spin–orbit shift": 0.0, "PBE0-D3(BJ) zero-point energy": -4.7, "heating to 298 K": -1.3}, "PBE0-D3(BJ)_entropy_at_298_K_J_per_mol_K": 141, "ωB97M-V_Gibbs_energy_at_1_bar_kJ_per_mol": {"298 K": 27, "500 K": -4, "700 K": -34}, "D3(BJ)_dispersion's_part_of_PBE0's_value_kJ_per_mol": 13.6}, "the_broken_bond_in_PBE0-D3(BJ)": {"ligand": "SMe2", "distances_Å": {"Zr–S": 2.852}, "bond_order": 0.3, "relaxed_force_constant_N_per_m": 51, "ligand's_intrinsic_charge_e": 0.18, "ligand's_Bader_charge_e": 0.1, "electronic_energy_to_part_the_unrelaxed_fragments_kJ_per_mol": 93, "their_relaxation_afterwards_kJ_per_mol": {"the rest": -18, "the ligand": -1}}, "ceilings_on_the_rate": {"method": "A rough ceiling, as no path was searched: the equilibrium constant, times the rate at which the two products would rejoin if every collision of hard spheres 5 Å across did so, and at most kT/h. A barrier to rejoining, a change of spin or the need to line up makes the real rate lower, perhaps by powers of ten. It's the forward rate alone, in the high-pressure limit, so a small molecule at a reactor's pressure can be far slower, and a surface far faster. The rates aren't checked against measurements, and an error of 10 kJ/mol changes one 8-fold at 300 °C. The methods share their entropies, whose error can be tenfold too, and isn't in the spread.", "200 °C": {"log10_of_the_rate_per_s": {"ωB97M-V": 9.8, "PBE0-D3(BJ)": 9.9, "r²SCAN-D4": 9.6, "ωB97M(2)": 9.6, "CCSD(T)": 9.6}, "spread_across_methods_in_powers_of_ten": 0.3, "in_ωB97M-V": {"set_by": "the products' parting", "ΔH_kJ_per_mol": 66, "log10_of_the_prefactor_of_exp(−ΔH/RT)_per_s": 17.1}}, "300 °C": {"log10_of_the_rate_per_s": {"ωB97M-V": 11.1, "PBE0-D3(BJ)": 11.2, "r²SCAN-D4": 11.0, "ωB97M(2)": 11.0, "CCSD(T)": 11.0}, "spread_across_methods_in_powers_of_ten": 0.2, "in_ωB97M-V": {"set_by": "the products' parting", "ΔH_kJ_per_mol": 64, "log10_of_the_prefactor_of_exp(−ΔH/RT)_per_s": 17.0}}, "400 °C": {"log10_of_the_rate_per_s": {"ωB97M-V": 12.0, "PBE0-D3(BJ)": 12.1, "r²SCAN-D4": 11.9, "ωB97M(2)": 11.9, "CCSD(T)": 11.9}, "spread_across_methods_in_powers_of_ten": 0.2, "in_ωB97M-V": {"set_by": "the products' parting", "ΔH_kJ_per_mol": 63, "log10_of_the_prefactor_of_exp(−ΔH/RT)_per_s": 16.9}}}, "species": [{"species": "ZrF4(SMe2)", "name": "(dimethyl sulfide)tetrafluorozirconium", "formula": "C2H6F4SZr", "spin": "singlet", "starts_relaxed": {"by the learned potential": 40, "by DFT, until clearly higher": 1}, "in_PBE0-D3(BJ)": {"bonds_to_the_centre": [{"ligand": "F", "count": 4, "distances_Å": {"Zr–F": 1.91}, "bond_order": 0.8, "relaxed_force_constant_N_per_m": 361, "ligand's_intrinsic_charge_e": -0.52}, {"ligand": "SMe2", "count": 1, "distances_Å": {"Zr–S": 2.852}, "bond_order": 0.3, "relaxed_force_constant_N_per_m": 51, "ligand's_intrinsic_charge_e": 0.18}], "angles_degrees": {"F–Zr–F": [101, 115, 119], "F–Zr–S": [78, 79, 80, 179]}, "centre's_charge_e": {"intrinsic": 1.88, "Bader": 2.76}, "dipole_moment_D": 4.87, "highest_filled_level_eV": -7.91, "orbital_gap_eV": 7.1, "zero_point_energy_kJ_per_mol": 224.8, "entropy_at_298_K_J_per_mol_K": 464, "strongest_harmonic_infrared_bands_[cm⁻¹,km/mol]": [[204, 60], [627, 94], [643, 175], [652, 377], [1468, 30]], "atoms_Å": "Zr 0.000 0.000 0.000; F 0.688 0.271 1.762; F -1.582 0.926 -0.539; F -0.655 -1.782 0.141; F 1.325 -0.205 -1.367; C 2.717 2.451 -0.005; S 0.944 2.686 -0.170; C 0.807 2.999 -1.934; H 3.058 1.664 -0.677; H 2.901 2.157 1.027; H 3.236 3.385 -0.214; H -0.256 3.063 -2.161; H 1.288 3.945 -2.181; H 1.255 2.183 -2.499"}}, {"species": "ZrF4", "name": "zirconium tetrafluoride", "formula": "F4Zr", "spin": "singlet", "starts_relaxed": {"by the learned potential": 16, "by DFT, until clearly higher": 3}, "in_PBE0-D3(BJ)": {"bonds_to_the_centre": [{"ligand": "F", "count": 4, "distances_Å": {"Zr–F": 1.891}, "bond_order": 0.84, "relaxed_force_constant_N_per_m": 410, "ligand's_intrinsic_charge_e": -0.49}], "angles_degrees": {"F–Zr–F": [109, 110]}, "centre's_charge_e": {"intrinsic": 1.98, "Bader": 2.78}, "dipole_moment_D": 0.0, "highest_filled_level_eV": -12.21, "orbital_gap_eV": 11.0, "zero_point_energy_kJ_per_mol": 21.3, "entropy_at_298_K_J_per_mol_K": 322, "strongest_harmonic_infrared_bands_[cm⁻¹,km/mol]": [[173, 78], [680, 639]], "atoms_Å": "Zr 0.000 0.000 0.000; F -0.240 1.356 -1.296; F 0.973 0.693 1.466; F 0.957 -1.440 -0.766; F -1.689 -0.608 0.596"}}, {"species": "Me2S", "name": "dimethyl sulfide", "formula": "C2H6S", "smiles": "CSC", "spin": "singlet"}], "run_times": ["search over shapes, conformers and spins, with the learned potential OrbMol-v2, 3 runs (5 to 14 atoms): 14 to 86 s each on 4 vCPUs (AMD EPYC).", "PBE0-D3(BJ) relaxations and vibrations, in the DFT code (14 atoms): 164 s on 8 vCPUs (AMD EPYC).", "single points in four functionals, with PBE0's charges and bond orders, in the DFT code (14 atoms): 84 s on 8 vCPUs (AMD EPYC).", "PBE0-D3(BJ) relaxations and vibrations, in the DFT code, 2 runs (5 to 9 atoms): 12 to 250 s each on 4 vCPUs (AMD EPYC).", "single points in four functionals, with PBE0's charges and bond orders, in the DFT code, 2 runs (5 to 9 atoms): 29 to 74 s each on 4 vCPUs (AMD EPYC).", "PBE0 single points without and with spin–orbit coupling, in the DFT code, 3 runs (5 to 14 atoms): 4 to 25 s each on 4 vCPUs (AMD EPYC).", "CCSD(T) in a triple-zeta basis, and MP2 in a quadruple-zeta one, in the DFT code (14 atoms): 368 s on 16 vCPUs (AMD EPYC).", "CCSD(T) in a triple-zeta basis, and MP2 in a quadruple-zeta one, in the DFT code, 2 runs (5 to 9 atoms): 10 to 29 s each on 8 vCPUs (AMD EPYC).", "PBE0-D3(BJ) single points of the two unrelaxed fragments, in the DFT code (5 atoms): 10 s on 4 vCPUs (AMD EPYC)."]}